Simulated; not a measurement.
{"property": "core-level binding energies and their shifts (XPS)", "surface": "4H-SiC(0001), with one H on each top Si atom", "species": "What this step leaves on the surface.", "step": "Ligand exchange on a hydrogen-ended face, on 4H-SiC(0001), with one H on each top Si atom: Hf(NMe₂)₄ binds at Si–H and loses NMe₂ as HNMe₂", "equation": "Si–H* + Hf(NMe₂)₄ → Si–Hf(NMe₂)₃* + HNMe₂", "notation": "A star marks what is bound to the surface. NMe₂ is dimethylamido.", "molecules": ["Hf(NMe₂)₄, tetrakis(dimethylamido)hafnium (TDMAH)", "HNMe₂, dimethylamine"], "structure_from": "r²SCAN+rVV10 in our DFT code relaxed it, after a search with a learned potential. In that functional the step's energy is +0.38 eV, where a negative one is downhill. That doesn't show that the step occurs, and the product may have lower forms.", "series": ["Core levels after a step on several surfaces: Hf(NMe₂)₄ binds at X–H and loses NMe₂ as HNMe₂, changing the surface", "Core levels after a step on 4H-SiC(0001), with one H on each top Si atom: M(NMe₂)₄ binds at Si–H and loses NMe₂ as HNMe₂, changing the central atom M", "Core levels after a step on 4H-SiC(0001), with one H on each top Si atom: HfL₄ binds at Si–H and loses L as HL, changing the ligand L"], "slab": "The slab was cut from the bulk crystal, with 4 bilayers and an H-capped back. The lowest bilayer and its H are held. Here its cell has 54 C, 48 Si, 41 H, Hf and 3 N in all, on 0.98 nm², which makes 1.02 of the added species per nm². It ends on a hexagonally stacked bilayer, which is one of this polytype's two sorts of terrace.", "definition": "A binding energy is the energy that takes one electron out of that atom's core shell, with the other electrons relaxed and the nuclei held, as in the main line of an X-ray photoelectron spectrum (XPS). It counts from the clean face's vacuum level, with the substrate's own lines held where they are on the clean face, as spectra are aligned in practice. A measured spectrum counts from the sample's Fermi level, and so lies several eV lower, so it's the distances between the lines here, the substrate's included, that compare with one. A shift is this line less the other, so that a positive one is a higher binding energy. Its initial-state part is the change in the depth of the shell's Kohn–Sham level without a hole, and its final-state part is the rest, which is negative where the hole is better screened. Satellites, multiplets and vibrations are left out.", "method": "Plane-wave PAW DFT in VASP 6.6.1, in r²SCAN, HSE06 and PBEsol, all on that one structure, with a cutoff of 450 eV, real-space projectors, Gaussian smearing of 0.05 eV, the Γ point, and the Coulomb kernel cut off across the vacuum. The PAW files are C, Si_GW, H, Hf_sv_GW and N_GW. Each energy is the difference of two self-consistent total energies, with and without the hole (ΔSCF). The hole is spherical and has no spin, and the rest of the core is frozen. The runs have no spin. The electron leaves the slab. Our own classical correction turns the thin slab, with a hole in every cell, into a thick solid with one hole. It treats the hole as a charge in a layered dielectric (after Komsa and Pasquarello, Phys. Rev. Lett. 110, 095505, 2013), whose permittivity is the slab's own answer to a field in r²SCAN. With a hole the bands' fillings are held, with few or no empty bands, so VASP's warnings of too few bands and of their order are expected. The energy is minimised until a step gains under 3 meV, or for at most 16 steps (twice, if those still gain over 30), in PBEsol from the ground state's orbitals, and then in each other functional from the last one's. That aims at the state which grows out of the ground state, though where the hole pulls an empty level down, electrons can drift into it. Charges are Bader's, from critic2, and count the hole's own. They're only a rough guide to a shift, since a hole makes its atom's basin swell, and the border between two atoms of one element moves easily. So a species' gain of Bader electrons overstates what the hole draws from the slab, most of all where its atom is bonded to the surface. A bond here is a distance within about 0.4 Å of the sum of two covalent radii.", "scale": "The calculation gives only differences, so each functional is made to match one measured line of each element, which no shift depends on: Hf 4f7/2 at 14.2 eV from the Fermi level in hafnium (as given by the X-Ray Data Booklet), with HSE06 made to match r²SCAN on HfCl4 gas instead; N 1s at 405.52 eV in NH3 gas (as given by Jana and Herbert, 2023); C 1s at 290.84 eV in CH4 gas (as given by Wang and Chong, 2025); Si 2p3/2 at 107.1 eV in SiH4 gas (our estimate from the 107.3 eV that Ozaki et al., 2016 give for Si 2p, which we take for the doublet's centre). ", "known_errors": "Our lab check was on bare and ended faces of Si, Ge, diamond and SiC, small organic molecules on Si and Ge, and bare III–V faces. r²SCAN missed 31 measured shifts between two lines of one element in one sample by 0.12 eV on average, or 25% of their mean size (HSE06 by 0.12 eV and PBEsol by 0.14 eV), and by 0.6 at most, and had the right sign in 24 of the 25 of 0.2 eV or more. It missed 6 distances between lines of unlike elements by 0.17 eV on average, or 0.06% (HSE06 by 0.16 eV and PBEsol by 0.24 eV), and by 0.3 at most. In a change of those from one species or surface to another it missed by 0.23 eV, or 25% of the changes' mean size. That met our own marks. It had no case like this one, with such a species on this sort of substrate, so these values' errors may be larger. A transition metal's own line in a compound is less sure: r²SCAN missed 6 measured shifts of Ti, Cr, Fe and Co between gases by 0.45 eV on average, or 18% (HSE06 by 0.30 eV). The scale of Hf is set in a metallic crystal, and carries over to other materials less well. On such scales r²SCAN's binding energies of gases were off from measurements by -0.1 to +0.1 eV for Sn, -1.2 to -0.3 eV for Ti, -1.1 to -0.3 eV for Cr, +0.3 to +0.4 eV for Fe and +0.2 to +0.9 eV for Co (at most 0.3%), and no other element was tested. A distance between such a line and another element's has that error too, and shifts between like compounds should be surer. On the molecules by which we chose the PAW files, r²SCAN's shifts differed on average from those of all-electron PySCF, whose whole core relaxes, by 0.04 eV for Hf (2%; 3 molecules; 0.25 eV in the final-state part alone), 0.04 eV for N (1%; 8 molecules; 0.02 eV in the final-state part alone), 0.05 eV for C (1%; 10 molecules; 0.03 eV in the final-state part alone) and 0.18 eV for Si (7%; 6 molecules; 0.11 eV in the final-state part alone). In tests on a few insulators and semiconductors, a line moved by 0.03 eV on average and 0.16 at most with the holes twice as far apart, at the same coverage (21 holes, in PBEsol); by 0.03 eV on average and 0.10 at most with a thicker slab (9 holes, in PBEsol); by 0.01 eV on average and 0.08 at most with a finer k-mesh (15 holes, in PBEsol); by 0.03 eV on average and 0.13 at most with a cutoff of 600 eV and exact projectors (9 holes, in r²SCAN). Between our thin slabs of one compound, the distance of the substrate's own lines from each other varies by up to about 0.4 eV (0.7 in SrTiO₃). No shift of a surface species from a free molecule was checked against measurements, and such a one also has the error of the face's vacuum level. The lines are for this coverage, and include the field of the species in the other cells. In three PBEsol tests outside metals, a quarter of the coverage moved a line by 0.14 to 0.37 eV, or 14 to 27% of the species' change to the vacuum level. A line also depends on its structure: bonds 0.02 Å shorter moved one molecule's Hf 4f by 0.22 eV.", "substrate": {"about": "Its own lines are of a hole on one atom near the clean slab's middle, which is only 4 Å under its outermost atoms, moved by their initial-state shifts to the mean of that element's atoms there.", "binding_energy_eV": {"Si 2p3/2": {"r²SCAN": 105.63, "HSE06": 105.64, "PBEsol": 105.58}, "C 1s": {"r²SCAN": 287.96, "HSE06": 288.04, "PBEsol": 288.17}}, "electronic_permittivity_in_the_slab's_middle_in_r²SCAN": 6.7, "change_of_the_vacuum_level_from_the_clean_face's_in_r²SCAN_eV": -1.08}, "lines": [{"line": "Hf 4f7/2", "atom": "Hf1", "which_is": "Hf in C6H18HfN3, bonded to 3 N, and to Si of the surface", "atoms_like_it_with_itself": 1, "bond_lengths_ang": {"N": [2.02, 2.02, 2.02], "surface Si": [2.92]}, "height_over_the_clean_face's_outermost_heavy_atom_ang": 3.1, "binding_energy_eV": {"r²SCAN": 20.61, "HSE06": 20.57, "PBEsol": 20.36}, "shifts": [{"from": "free Hf(NMe2)4's Hf bonded to 4 N", "eV": {"r²SCAN": 0.42, "HSE06": 0.38, "PBEsol": 0.44}, "initial-state_part_in_r²SCAN_eV": 1.64, "final-state_part_in_r²SCAN_eV": -1.22}], "in_r²SCAN": {"bader_charge_without_and_with_the_hole_e": [2.16, 1.98], "species'_gain_of_bader_electrons_with_the_hole": 0.42, "correction_for_the_hole's_images_already_included_eV": 3.77}}, {"line": "N 1s", "atom": "N2", "which_is": "N in C6H18HfN3, bonded to 2 C and Hf", "atoms_like_it_with_itself": 3, "bond_lengths_ang": {"C": [1.45, 1.45], "Hf": [2.02]}, "height_over_the_clean_face's_outermost_heavy_atom_ang": 3.8, "binding_energy_eV": {"r²SCAN": 403.26, "HSE06": 403.26, "PBEsol": 403.43}, "shifts": [{"from": "free Hf(NMe2)4's N bonded to 2 C and Hf", "eV": {"r²SCAN": 0.3, "HSE06": 0.26, "PBEsol": 0.3}, "initial-state_part_in_r²SCAN_eV": 1.46, "final-state_part_in_r²SCAN_eV": -1.16}], "in_r²SCAN": {"bader_charge_without_and_with_the_hole_e": [-1.28, -1.19], "species'_gain_of_bader_electrons_with_the_hole": 0.2, "correction_for_the_hole's_images_already_included_eV": 3.83}}, {"line": "C 1s", "atom": "C3", "which_is": "C in C6H18HfN3, bonded to 3 H and N", "atoms_like_it_with_itself": 6, "bond_lengths_ang": {"H": [1.09, 1.1, 1.1], "N": [1.45]}, "height_over_the_clean_face's_outermost_heavy_atom_ang": 4.3, "binding_energy_eV": {"r²SCAN": 290.96, "HSE06": 290.95, "PBEsol": 290.92}, "shifts": [{"from": "the substrate's own line", "eV": {"r²SCAN": 2.99, "HSE06": 2.91, "PBEsol": 2.76}, "initial-state_part_in_r²SCAN_eV": 1.17, "final-state_part_in_r²SCAN_eV": 1.82}, {"from": "free Hf(NMe2)4's C bonded to 3 H and N (the mean of 8 such atoms, at 290.92 eV in r²SCAN, which lie from 290.85 to 290.98)", "eV": {"r²SCAN": 0.04, "HSE06": 0.01, "PBEsol": 0.03}, "initial-state_part_in_r²SCAN_eV": 1.09, "final-state_part_in_r²SCAN_eV": -1.05}], "in_r²SCAN": {"bader_charge_without_and_with_the_hole_e": [0.38, -0.76], "species'_gain_of_bader_electrons_with_the_hole": 0.15, "correction_for_the_hole's_images_already_included_eV": 3.93}}, {"line": "Si 2p3/2", "atom": "Si4", "which_is": "surface Si bonded to 3 C, and to Hf of the species", "atoms_like_it_with_itself": 1, "bond_lengths_ang": {"C": [1.93, 1.93, 1.93], "species Hf": [2.92]}, "height_over_the_clean_face's_outermost_heavy_atom_ang": 0.2, "binding_energy_eV": {"r²SCAN": 104.75, "HSE06": 104.84, "PBEsol": 104.82}, "shifts": [{"from": "the substrate's own line", "eV": {"r²SCAN": -0.88, "HSE06": -0.81, "PBEsol": -0.76}, "initial-state_part_in_r²SCAN_eV": -0.68, "final-state_part_in_r²SCAN_eV": -0.2}], "in_r²SCAN": {"bader_charge_without_and_with_the_hole_e": [1.54, 0.81], "correction_for_the_hole's_images_already_included_eV": 3.36}}], "agreement_of_the_functionals": {"shifts_whose_sign_they_agree_on": 4, "shifts_whose_sign_they_disagree_on": 0, "other_shifts_within_0.1_eV_of_zero_in_one_or_more": 1, "their_mean_span": "0.10 eV, or 10% of the shifts' mean size"}, "clean_face's_top_atoms'_binding_energies_in_r²SCAN_eV": ["Si bonded to H and 3 C, 0.0 Å deep: 105.52", "C bonded to 4 Si, 0.6 Å deep: 288.00"], "structure": {"about": "In Å, with z along the outward normal. The atoms with lines are numbered, and the rest of the species and the slab's nearest atoms follow.", "cell_ang": [[10.652, 0.0, 0.0], [-5.326, 9.225, 0.0], [0.0, 0.0, 25.0]], "atoms": ["Hf1 0.00 0.00 0.00", "N2 0.11 -1.90 0.68", "C3 -2.88 0.22 1.23", "Si4 -0.01 -0.01 -2.92", "C 1.25 -2.59 1.23", "C -1.05 -2.77 0.69", "H 1.53 -3.46 0.61", "H 2.12 -1.94 1.31", "H 1.03 -2.97 2.24", "H -1.89 -2.34 0.14", "H -1.38 -2.98 1.72", "H -0.83 -3.73 0.22", "C 1.62 2.36 1.27", "N 1.59 1.04 0.69", "C 2.93 0.47 0.68", "H 0.62 2.78 1.38", "H 2.22 3.05 0.65", "H 2.08 2.34 2.27", "H 3.28 0.27 1.71", "H 2.97 -0.45 0.11", "H 3.64 1.16 0.21", "N -1.70 0.86 0.68", "C -1.86 2.30 0.69", "H -2.76 -0.86 1.30", "H -3.10 0.60 2.23", "H -3.76 0.42 0.60", "H -1.88 2.69 1.72", "H -1.06 2.80 0.15", "H -2.80 2.59 0.20", "C -0.90 -1.54 -3.70", "C -0.90 1.52 -3.70", "C 1.76 -0.01 -3.70", "H 2.64 -1.58 -1.62", "H 0.03 3.08 -1.62", "H -2.71 -1.52 -1.62", "H -2.73 1.51 -1.63", "H 0.03 -3.12 -1.63", "H 2.66 1.58 -1.63", "H 2.64 -4.62 -1.62", "H -5.33 -0.01 -1.62", "H 2.65 4.60 -1.62", "Si 2.64 -1.54 -3.12", "Si 2.65 1.53 -3.12", "Si -0.01 3.06 -3.12", "Si -2.67 -1.54 -3.11", "Si -2.68 1.53 -3.12", "Si -0.01 -3.09 -3.12", "H -5.34 3.07 -1.61", "Si -0.90 -1.54 -5.59", "Si -0.90 1.52 -5.59", "Si 1.75 -0.01 -5.59", "C -0.01 -0.01 -6.24"]}, "run_times": ["the ground state of a slab in VASP, in PBEsol and then r²SCAN and then HSE06, with its answer to a field (147 atoms): 1,415 s on 16 vCPUs (AMD EPYC).", "a core hole of a slab in VASP, in PBEsol and then r²SCAN and then HSE06, 4 runs (147 atoms): 743 to 1,199 s each on 16 vCPUs (AMD EPYC, Intel Xeon)."]}